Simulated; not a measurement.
{"formula": "NaLi3MnH6", "space_group": "R-3m", "property": "effective masses", "method": {"name": "r²SCAN without spin–orbit coupling or phonons, as the bare bands' conductivity masses, averaged over each edge's carriers at 300 K", "program": "The DFT code and BoltzTraP2 26.3.1", "known_error": "We have no test on magnets or on bands as narrow as its holes', whose masses depend strongly on the functional, and whose real carriers often hop as small polarons."}, "notes": ["A carrier's mass is the harmonic mean over directions.", "The distance to the next band is the least at one k-point, among the states within 0.1 eV of the edge.", "The moments are held in their order, which a real crystal may have lost at 300 K. Another order, even of nearly the same energy, can halve or double a heavy mass.", "Values are capped at 50 mₑ. A heavier mass is only rough, and the interpolation's noise can make it far too light.", "The remaining notes are on the crystal's structure and ground state.", "r²SCAN can choose the wrong magnetic order, or give one to a crystal that really has none."], "caution": "Some of these results are doubtful; see the notes after them.", "values": {"electron_mass_mₑ": 2.2, "electron_masses_by_direction_mₑ": {"in the ab plane": 2.9, "along c": 1.4}, "electron_density_of_states_mass_mₑ": 4.7, "effective_density_of_conduction_states_at_300_K_per_cm3": 2.6e+20, "distance_to_the_next_conduction_band_of_its_spin_eV": 1.05, "hole_mass_mₑ": 48, "hole_masses_by_direction_mₑ": {"in the ab plane": 42, "along c": "over 50"}, "hole_density_of_states_mass_mₑ": 33, "effective_density_of_valence_states_at_300_K_per_cm3": 4.8e+21, "distance_to_the_next_valence_band_of_its_spin_eV": 0.0}, "structure": {"cell": {"a": 7.954, "c": 5.911}, "sites": [["Na", "3a", 0, 0, 0], ["Li", "9e", 0.5, 0, 0], ["Mn", "3b", 0, 0, 0.5], ["H", "18h", 0.1022, 0.8978, 0.6518]], "relaxed_in": "r²SCAN", "starting_structure": "a calculated one, made by putting other elements into a structure from the Materials Project or the Crystallography Open Database and relaxing it with the learned potential PET-OMat"}, "ground_state": {"method": "r²SCAN", "program": "dft", "energy_above_hull_meV_per_atom": 36, "magnetic_order": "antiferromagnetic"}, "notes_on_the_results": {"notes": ["Holes: 42.1 mₑ in the ab plane and 64 along c, with a harmonic mean of 47.5. Their density-of-states mass, with all bands and valleys, is 33.1 mₑ. Two bands of one spin meet at the edge, to within 5 meV.", "The gap of these bands, 0.97 eV, is well under HSE06's, 2.56, but HSE06 can overstate the gaps of such compounds, so either may be the nearer.", "The magnetic cell is twice as large as the crystal's primitive cell. That folds the bands, so the next band can be the same one, brought from another wavevector.", "The remaining notes are on the crystal's structure and ground state.", "Without a U, the gap in r²SCAN of a compound with moments on an open d shell can be several times too narrow."]}, "run_times": {"this_property": ["r²SCAN single point with band energies, 6 runs (22 atoms, 6×6×6 k-mesh, spin-polarised): from 5 s (bands at 1 k-point) to 23 s (bands at 320 k-points) on 16 vCPUs, summing to 79 s.", "BoltzTraP2, band interpolation and Boltzmann transport (22 atoms, 6 bands, 250 irreducible k-points): 5 s on 4 vCPUs (Intel Xeon).", "Together these used 21 vCPU-minutes."]}}